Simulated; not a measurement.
{"formula": "Hg2CdZnS4", "space_group": "I-42m", "property": "point defect", "of": {"defect": "N on S's site"}, "method": {"name": "r²SCAN supercell at one k-point, searched from several starting structures in PBEsol, corrected for its size, and set against HSE06's band edges", "program": "VASP 6.6.1, with our DFT code for the band edges and the permittivity, and pydefect 0.10.1 for the correction", "known_error": "Twenty-four acceptors' levels were 0.26 eV from measured ones on average, and mostly too deep; formation energies were 0.5 eV off for Schottky and Frenkel pairs, nearly all in halides, and a like calculation of neutral oxygen vacancies was 0.8 eV off."}, "notes": ["Charges from +3 to −1 were calculated, in a supercell of 48 atoms whose images lie 10.8 Å apart. There, at one mean-value k-point, away from Γ, VASP relaxed 17 defect structures with PBEsol, and then, with r²SCAN, the best at each charge that the defect held. A relaxation stops, often at its first step in the second functional, once it is predicted to gain under 4 meV more in the first or 8 meV in the second, and that gain is counted. One that runs out of steps may have up to 50 meV left. The size correction (after Kumagai and Oba) uses a static permittivity of 12.9 to 16.5 by axis.", "N₂ is taken as no richer than at 1000 K and 1 bar, and all else is at 0 K."], "caution": "Some of these results are doubtful; see the notes after them.", "structure": {"cell": {"a": 5.783, "c": 11.514}, "sites": [["Hg", "4d", 0, 0.5, 0.25], ["Cd", "2a", 0, 0, 0], ["Zn", "2b", 0, 0, 0.5], ["S", "8i", 0.2349, 0.2349, 0.3835]], "relaxed_in": "r²SCAN", "starting_structure": "a calculated one from the Alexandria database"}, "values": {"host_band_gap_eV": 1.37, "stable_charges": [3, 2, -1], "further_charges_may_be_stable": true, "transition_levels": [{"charges": "+3/+2", "above_valence_band_eV": 0.29, "below_conduction_band_eV": 1.08}, {"charges": "+2/-1", "above_valence_band_eV": 0.44, "below_conduction_band_eV": 0.93}], "formation_energy_with_fermi_level_at_valence_band_top_eV": {"+3": 3.06, "+2": 3.35, "+1": 3.81, "-1": 4.66}, "formation_energy_with_fermi_level_in_mid_gap_eV": 3.98, "growth_for_these_energies": {"favours_the_defect": "most", "chemical_potentials_from_elements_at_0_K_eV": {"N": -1.03, "S": -0.48}, "in_equilibrium_with": ["the phases into which the crystal would decompose, in its place", "elemental Hg", "N₂ gas at 1000 K and 1 bar", "solid HgS from the Materials Project"]}, "unpaired_electrons": {"+3": 2, "+2": 1, "-1": 0}}, "ground_state": {"method": "r²SCAN", "program": "our DFT code", "energy_above_hull_meV_per_atom": 24, "magnetic_order": "none"}, "repeats": [{"of": "the study of a defect", "report": ["With r²SCAN, our DFT code recomputed the charge states that are stable or nearly so, on VASP's structures, with its own PAW files and elemental energies. The conditions of growth, the permittivity and HSE06's shift of the band edges weren't recomputed. Our DFT code's orbitals weren't examined, so VASP's runs decide which states count, and which of them move with a band edge. VASP's values are in brackets. Counting from the valence-band top, it has (+3/+2) at 0.29 eV (0.29 eV); (+2/−1) at 0.44 eV (0.44 eV). The defect's formation energy in mid-gap is 4.07 eV (3.98 eV)."], "run_times": {"this_calculation": ["Our DFT code, r²SCAN single point, 6 runs (48 atoms, 1 k-point): from 18 s to 39 s (spin-polarised) on 4 vCPUs (AMD EPYC), summing to 2.9 min.", "pydefect, finite-size charge corrections, 4 runs: 2 s each on 4 vCPUs (AMD EPYC), summing to 8 s.", "Our DFT code, r²SCAN single point with band energies (8 atoms, 5×5×5 k-mesh, bands at 26 k-points): 11 s on 4 vCPUs (AMD EPYC).", "Together these used 13 vCPU-minutes."]}}], "notes_on_the_results": {"notes": ["Aligned by the mean electrostatic potential, HSE06's valence-band top lies 0.37 eV below r²SCAN's, and its conduction-band bottom 0.23 eV above r²SCAN's, whose gap is 0.76 eV with the supercell's settings. These values leave out spin–orbit coupling, which hardly changes the ground state's gap. Unless it is said below, a deep level stays put while those edges move, so its depth changes by that edge's shift.", "The level (+2/−1) takes more than one electron at once (negative U), and there the charge +1 lies 0.02 eV higher and 0 lies 0.40 eV higher by a hydrogen-like estimate.", "At a charge of −1, it has 1 Zn at 1.95 Å, 2 Hg at 2.19 Å and 1 Cd at 2.20 Å, where S had 1 Zn at 2.34 Å, 1 Cd at 2.55 Å and 2 Hg at 2.56 Å. At a charge of +2, with one unpaired electron and 67% of the atoms' spin on one N, it has 1 S at 1.65 Å, 1 Zn at 1.95 Å and 1 Cd at 2.28 Å, where S had 1 Zn at 2.34 Å, 1 Cd at 2.55 Å and 2 Hg at 2.56 Å (of which 2 Hg are now 3.78 to 4.58 Å away), and lies 1.6 Å off the site, and one S atom has moved 0.8 Å towards the defect's site. At a charge of +3, with two unpaired electrons and 80% of the atoms' spin on one N and one S, it has 1 S at 1.58 Å, 1 Zn at 2.01 Å and 1 Cd at 2.46 Å, where S had 1 Zn at 2.34 Å, 1 Cd at 2.55 Å and 2 Hg at 2.56 Å (of which 2 Hg are now 3.82 to 4.63 Å away), and lies 1.6 Å off the site, and one S atom has moved 0.9 Å towards the defect's site.", "At a charge of +1 it or the atoms near it can rearrange, but the best such structure that was found misses being stable by 0.02 eV where it comes nearest: it has 1 S at 1.77 Å, 1 Zn at 2.00 Å, 1 Hg at 2.26 Å and 1 Cd at 2.28 Å, where S had 1 Zn at 2.34 Å, 1 Cd at 2.55 Å and 2 Hg at 2.56 Å (of which 1 Hg is now 4.23 Å away), and lies 1.2 Å off the site, and one S atom has moved 1.0 Å towards the defect's site.", "These energies put the crystal 24 meV per atom above its competing phases of other formulas, which is within the functional's error, so it is taken as level with them, which narrows the chemical potentials' range or fixes them.", "That near the valence-band top, and at so high a charge, (+3/+2) may not lie in the gap at all, given the error of the correction for the cell's size.", "The level (+3/+2) lies inside r²SCAN's own valence band, and would leave the gap if it moved with that edge to HSE06's. Each charge's spin was chosen at a k-point that splits degenerate levels, and in PBEsol unless another came close there, so a higher one may be the true one. Only the nearest neighbours are listed, so longer bonds may be left out.", "The remaining notes are on the crystal's structure and ground state.", "Without spin–orbit coupling, a narrow gap in r²SCAN of a compound of Sb, Te, Hg or Tl can be too wide as well as too narrow."]}, "run_times": {"this_property": ["Our DFT code, HSE06 single point (8 atoms, 75 k-points): 32 s on 16 vCPUs (AMD EPYC).", "Our DFT code, r²SCAN single point with band energies (8 atoms, 5×5×5 k-mesh, bands at 4 k-points): 8 s on 4 vCPUs (AMD EPYC).", "Our DFT code, r²SCAN DFPT Γ-point phonons, permittivity and Born charges with their ground state (8 atoms, 200 k-points, further k-points of its own for the field's response): 52 s on 16 vCPUs (AMD EPYC).", "pydefect, finite-size charge corrections, 18 runs: 2 to 4 s each on 4 vCPUs (AMD EPYC), summing to 51 s.", "Its runs, timed or not, include those on the perfect crystal, and any on an element, but not those behind its hull of competing phases."]}}